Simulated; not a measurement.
{"formula": "Sr4Zn3", "space_group": "R-3m", "property": "optical response and colour of a metal", "method": {"name": "r²SCAN", "program": "dft", "known_error": "In our tests on 21 metals, its reflectance near 633 nm missed the measured one by 4 percentage points in the median, but by 19 to 28 in copper, TiN and AuAl₂, and in an earlier test by 38 in VN."}, "notes": ["The spectrum is that of independent particles, without local fields or spin–orbit coupling. The free electrons' damping isn't calculated, but taken as 0.1 eV. The transitions between bands are smeared by 0.1 eV, and their lifetimes, which would smooth peaks and dips, are left out.", "A reflectance is a flat surface's at normal incidence, and the colour is that of its mirror reflection in daylight. They and ε are means over polarisations. The film is free-standing and has that mean ε, and the sunlight is AM1.5G. The sphere is far smaller than the wavelength, and a value for a range is a mean over photon energy.", "The lowest plasmon is taken as the first energy at which ε₁ rises through zero with an ε₂ under 2, or under 5 if that zero is sharp. The strongest peak of energy loss can lie far higher. Over 8 eV ε₁ often grazes zero, so the plasmon can be many eV wide, and another zero could have counted. Its energy hasn't been tested against measurement."], "structure": {"cell": {"a": 5.519, "c": 26.838}, "sites": [["Sr", "6c", 0, 0, 0.1235], ["Sr", "6c", 0, 0, 0.3737], ["Zn", "3a", 0, 0, 0], ["Zn", "6c", 0, 0, 0.2509]], "relaxed_in": "r²SCAN", "starting_structure": "a calculated one from the Alexandria database"}, "values": {"unscreened_plasma_energy_of_free_electrons_eV": 2.51, "least_unscreened_plasma_energy_over_polarisations_eV": 2.32, "polarisation_of_plasmon_and_onset": "across c", "lowest_plasmon_eV": 9.27, "interband_onset_eV": null, "reflectance_percent": {"450 nm": 54, "550 nm": 55, "633 nm": 60, "650 nm": 61}, "permittivity_at_633_nm": {"ε1": -6.1, "ε2": 7.5}, "interband_ε2": {"0.5 eV": 105, "0.75 eV": 60, "1 eV": 30, "1.25 eV": 18, "1.5 eV": 10, "2 eV": 7.2, "3 eV": 3.8, "5 eV": 4.1}, "plasmonic_quality_−ε1/ε2_at_633_nm": 0.81, "colour_CIELAB": {"L*": 79, "a*": 0, "b*": 1, "C*": 1}, "sunlight_absorbed_by_an_opaque_piece_percent": 34, "daylight_through_a_10_nm_film_percent": 47, "width_of_hyperbolic_range_eV": 0.0, "absorption_of_a_small_sphere_in_water_um2_per_um3": {"400 to 700 nm": 45, "700 to 1350 nm": 6.7}, "mean_interband_ε2_from_800_to_2500_nm": 40}, "ground_state": {"method": "r²SCAN", "program": "dft", "energy_above_hull_meV_per_atom": 64, "magnetic_order": "none"}, "notes_on_the_results": {"notes": ["The free electrons' plasma energy is 2.51 eV (2.6 across c and 2.3 along c). The plasmon is given for light polarised across c, where the crystal conducts best. That polarisation's ε₁ first rises through zero at 3.89 eV, but with an ε₂ of 3.1 that is too damped to count as a plasmon. With such a loss a zero counts only if its width is under a fifth of its energy, and this one's width is 1.77 eV. The lowest zero that is sharp, or has little loss, is the plasmon at 9.27 eV.", "Up to 8 eV, the mean ε₂ of the transitions between bands has a local peak of 5.2 at 4.6 eV. For light polarised across c, the ε₂ of the transitions between bands is already over 1 at 0.3 eV, the lowest energy that is looked at, so no onset is given. A clear window, in which it stays under 1 just above the plasmon, is looked for only where the plasmon lies under 5 eV.", "At 633 nm, depending on the polarisation, it reflects 58% across c and 63% along c, a contrast of 5 points.", "Between 0.5 and 5 eV, a small sphere of it in water absorbs with its most prominent peak at 3.13 eV, where its cross-section for each volume is 93 μm² per μm³ and ε is −2.2 + 2.9i for the polarisation that absorbs most. By 5 eV that cross-section has risen further, to 130. The sphere's plasmon needs ε₁ near −3.5 and a small ε₂.", "From 0.3 eV, the lowest energy that is looked at, to 0.59 eV, ε₁ is negative for one polarisation and positive for another. But to count as hyperbolic it has to be larger in size than ε₂ in both, and no such range is 0.05 eV wide. Within that stretch it comes nearest at 0.50 eV, where ε is −28 + 111i across c and 27 + 108i along c."]}, "run_times": {"this_property": ["r²SCAN single point with independent-particle optics (7 atoms, 256 k-points, 123 bands, k·p interpolation between the k-points): 67 s on 4 vCPUs (AMD EPYC)."]}}